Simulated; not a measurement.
{"formula": "Cu2InGaTe4", "space_group": "I-42m", "property": "Seebeck coefficient against doping and temperature", "of": {"carriers": "holes"}, "method": {"name": "Boltzmann equation at a constant relaxation time, on HSE06's bands with spin–orbit coupling, as our own script fitted them to its levels and r²SCAN's", "program": "The DFT code and BoltzTraP2 26.3.1", "known_error": "In our tests on five undoped semimetals at 300 K, it had the wrong sign in two, and missed the measured coefficients by 8 to 79 μV/K, while it gave another, Fe₂VAl, a false gap of about 1 eV. In later tests with the DFT code on ScAs and WSi₂, whose bands overlap by over 1 eV, it had the right signs, and missed their small coefficients by up to 7 μV/K. In our tests on 16 doped crystals with gaps under 1 eV in r²SCAN, it missed 66 measured coefficients by 20 μV/K in the median, and nine in ten by under 70."}, "notes": ["BoltzTraP2 interpolated the bands from 190 k-points that symmetry leaves distinct, and misses further points near the edges by about 1 meV.", "The undoped values hang on the gap, and the coefficient above all on the assumption that electrons and holes have the same relaxation time. At 300 and 600 K they hold only for a perfect crystal, since a real one's defects can outnumber so few carriers. At 300 K the coefficient can be tens of μV/K off, since the sums count no state over 18 kT from the Fermi level.", "Each mass is that of one parabolic band with as many holes and the same conductivity or Seebeck coefficient. Those are of the holes alone, and count the undoped crystal's own among them.", "The values without an axis are for grains of all orientations side by side.", "While one sign of carrier conducts, the coefficient depends on how the relaxation time changes with energy, and not on its length. The second set of values has scattering in proportion to the density of states, which in doped crystals missed measurements by more, nearly always falling short, and sometimes had the wrong sign.", "Doping only moves the Fermi level in the static crystal's bands, which is crude at 10²¹ per cm³. Phonon drag and polarons are left out, and whether the crystal can be so doped or so heated isn't calculated.", "The remaining notes are on the crystal's structure and ground state.", "The ground state's two gaps alone don't show whether spin–orbit coupling has inverted the bands.", "r²SCAN+rVV10 puts Cu's and Ag's filled d levels too high, so such a compound's gap is typically 0.6 to 1.1 eV too narrow, and can close.", "With spin–orbit coupling a gap in r²SCAN+rVV10 is usually too narrow, unless the bands are inverted, so it needn't be nearer the real one than the gap without."], "caution": "Some of these results are doubtful; see the notes after them.", "values": {"net_doping_per_cm3": [1e+18, 1e+19, 1e+20, 1e+21], "seebeck_coefficient_microvolt_per_K": {"300 K": [421, 234, 87, 28], "600 K": [516, 330, 155, 56], "900 K": [96, 377, 208, 84]}, "seebeck_coefficient_with_scattering_by_density_of_states_microvolt_per_K": {"300 K": [334, 164, 49, 7], "600 K": [431, 259, 98, 16], "900 K": [-153, 282, 139, 26]}, "seebeck_coefficient_by_axis_microvolt_per_K": {"a": {"300 K": [422, 234, 87, 29], "600 K": [517, 331, 156, 58], "900 K": [74, 377, 209, 87]}, "c": {"300 K": [421, 232, 86, 25], "600 K": [516, 328, 154, 51], "900 K": [141, 376, 205, 77]}}, "conductivity_over_relaxation_time_1e18_per_ohm_m_s": {"300 K": [0.07, 0.68, 6.3, 47], "600 K": [0.064, 0.63, 6.0, 47], "900 K": [0.14, 0.6, 5.6, 46]}, "conductivity_over_relaxation_time_by_axis_1e18_per_ohm_m_s": {"a": {"300 K": [0.068, 0.66, 6.2, 47], "600 K": [0.063, 0.62, 5.8, 47], "900 K": [0.14, 0.59, 5.5, 46]}, "c": {"300 K": [0.074, 0.73, 6.6, 47], "600 K": [0.068, 0.66, 6.2, 46], "900 K": [0.14, 0.62, 5.8, 45]}}, "undoped_seebeck_coefficient_microvolt_per_K": {"300 K": -396, "600 K": -245, "900 K": -182}, "undoped_seebeck_coefficient_with_scattering_by_density_of_states_microvolt_per_K": {"300 K": -688, "600 K": -432, "900 K": -316}, "undoped_seebeck_coefficient_by_axis_microvolt_per_K": {"a": {"300 K": -426, "600 K": -269, "900 K": -202}, "c": {"300 K": -335, "600 K": -194, "900 K": -138}}, "undoped_conductivity_over_relaxation_time_1e18_per_ohm_m_s": {"300 K": 8.6e-06, "600 K": 0.011, "900 K": 0.15}, "undoped_conductivity_over_relaxation_time_by_axis_1e18_per_ohm_m_s": {"a": {"300 K": 8.7e-06, "600 K": 0.011, "900 K": 0.16}, "c": {"300 K": 8.6e-06, "600 K": 0.01, "900 K": 0.14}}, "undoped_carriers_of_each_sign_per_cm3": {"300 K": 40000000000000.0, "600 K": 5.2e+16, "900 K": 7.7e+17}, "fermi_level_below_the_valence_band_top_eV": {"300 K": [-0.05, 0.01, 0.13, 0.45], "600 K": [-0.17, -0.05, 0.1, 0.44], "900 K": [-0.29, -0.14, 0.07, 0.42]}, "conductivity_mass_in_electron_masses": {"300 K": [0.4, 0.41, 0.45, 0.59], "600 K": [0.44, 0.45, 0.47, 0.6], "900 K": [0.48, 0.48, 0.5, 0.62]}, "seebeck_mass_in_electron_masses": {"300 K": [0.57, 0.59, 0.66, 0.93], "600 K": [0.64, 0.65, 0.69, 0.95], "900 K": [0.7, 0.7, 0.74, 0.98]}, "highest_power_factor_over_relaxation_time_1e10_W_per_m_K2_s": {"300 K": 5.0, "600 K": 15, "900 K": 32}, "doping_at_that_power_factor_per_cm3": {"300 K": 5e+19, "600 K": 2e+20, "900 K": 1e+21}, "seebeck_coefficient_at_that_power_factor_microvolt_per_K": {"300 K": 121, "600 K": 110, "900 K": 84}, "with_a_coefficient_of_at_least_100_microvolt_per_K": {"highest_power_factor_over_relaxation_time_1e10_W_per_m_K2_s": {"900 K": 31}, "doping_at_that_power_factor_per_cm3": {"900 K": 6e+20}, "seebeck_coefficient_at_that_power_factor_microvolt_per_K": {"900 K": 101}}, "gap_of_these_bands_eV": 0.62}, "structure": {"cell": {"a": 6.108, "c": 12.145}, "sites": [["Cu", "4d", 0, 0.5, 0.25], ["In", "2a", 0, 0, 0], ["Ga", "2b", 0, 0, 0.5], ["Te", "8i", 0.2376, 0.2376, 0.3631]], "relaxed_in": "r²SCAN+rVV10", "starting_structure": "a calculated one from the Alexandria database"}, "ground_state": {"method": "r²SCAN+rVV10", "program": "dft", "energy_above_hull_meV_per_atom": 4, "magnetic_order": "none"}, "notes_on_the_results": {"notes": ["The bands are r²SCAN's, corrected by a fit to HSE06's own levels at 47 k-points. Near the edges the fit misses a point that is left out of it by about 4 meV, on average.", "The bands have a gap of 0.62 eV, against a gap of 0.14 eV in r²SCAN with spin–orbit coupling. HSE06 was made self-consistent on a thin k-mesh, which can widen a narrow gap by about 0.05 eV.", "Within 0.3 eV of their top, the valence bands have maxima at Γ (one valley) and at Γ (one valley, 0.03 eV lower).", "The undoped crystal's own electrons and holes change the coefficient by 10 μV/K or more up to 10¹⁹ per cm³ at 900 K, and the second set's often at heavier doping and lower temperature too. Those values hang on the gap, and on giving electrons and holes the same relaxation time.", "The highest power factor is sought among the dopings of 10¹⁷ to 10²¹ per cm³ that give the coefficient the carriers' own sign, and leave the Fermi level within 0.5 eV of the gap. At 900 K it is still rising at one of those limits. At 900 K its coefficient is under 100 μV/K in size, so the carriers' own conduction of heat would leave a poor thermoelectric."]}, "run_times": {"this_property": ["r²SCAN single point, 2 runs (8 atoms): 16 s (75 k-points) and 24 s (200 k-points) on 4 vCPUs (AMD EPYC).", "r²SCAN single point with band energies, 3 runs (8 atoms, 5×5×5 k-mesh): from 15 s (bands at 3 k-points) to 41 s (bands at 70 k-points) on 4 vCPUs (AMD EPYC), summing to 74 s.", "r²SCAN+SOC single point with band energies, 5 runs (8 atoms, 75 k-points): from 16 s (bands at 15 k-points) to 48 s (bands at 88 k-points) on 16 vCPUs (AMD EPYC), summing to 2.4 min.", "r²SCAN+SOC single point with band energies, 3 runs (8 atoms, 75 k-points): from 33 s (bands at 8 k-points) to 48 s (bands at 6 k-points) on 4 vCPUs, summing to 2.0 min.", "Gaussian-process model of a hybrid's correction to the bands, 4 runs: 1 to 2 s each on 4 vCPUs (AMD EPYC), summing to 5 s.", "HSE06+SOC single point with band energies, 3 runs (8 atoms, 16 k-points, light settings): from 3.3 min (bands at 12 k-points) to 4.9 min (bands at 18 k-points) on 16 vCPUs (AMD EPYC), summing to 12 min.", "BoltzTraP2, band interpolation and Boltzmann transport (8 atoms, 10 bands, 190 irreducible k-points): 9 s on 4 vCPUs (AMD EPYC).", "BoltzTraP2, band interpolation and search for valleys (8 atoms, 10 bands, 190 irreducible k-points): 9 s on 4 vCPUs (AMD EPYC).", "Together these used 4.1 vCPU-hours."]}}